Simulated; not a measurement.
{"formula": "Ba5Pt2O9", "space_group": "P321", "property": "point defect", "of": {"defect": "Cl on O's site", "site": ["O", "6g", 0.1754, 0.4897, 0.0251]}, "method": {"name": "HSE06 supercell at one k-point, with the atoms held where r²SCAN left them after a search in PBEsol, and corrected for its size", "program": "VASP 6.6.1, with our DFT code for the band gap and the permittivities, and pydefect 0.10.1 for the correction"}, "notes": ["Only the nearest neighbours are listed, so longer bonds may be left out.", "In such a compound of Pt, HSE06's gap may be too wide as well as too narrow, and the levels' depths err with it.", "The remaining notes are on the crystal's structure and ground state.", "In our tests on compounds of Rh, Ir, Pd, Pt or Au with oxygen or a halogen, the gap in r²SCAN was typically 30 to 50% narrower than HSE06's, which may itself be too wide.", "With spin–orbit coupling a gap in r²SCAN is usually too narrow, so it needn't be nearer the real one than the gap without."], "caution": "The crystal's structure or ground state is in some doubt; see the notes after the results.", "structure": {"cell": {"a": 10.188, "c": 8.926}, "sites": [["Ba", "1a", 0, 0, 0], ["Ba", "2d", "1/3", "2/3", 0.2466], ["Ba", "3e", 0.6339, 0, 0], ["Ba", "3f", 0.6697, 0, 0.5], ["Ba", "6g", 0.0313, 0.3347, 0.7361], ["Pt", "2c", 0, 0, 0.3458], ["Pt", "2d", "1/3", "2/3", 0.5912], ["Pt", "2d", "1/3", "2/3", 0.9001], ["O", "3f", 0.1484, 0, 0.5], ["O", "6g", 0.0069, 0.8329, 0.2215], ["O", "6g", 0.1718, 0.6497, 0.7458], ["O", "6g", 0.1754, 0.4897, 0.0251], ["O", "6g", 0.1764, 0.4938, 0.4664]], "relaxed_in": "r²SCAN", "starting_structure": "a calculated one from the Materials Project"}, "values": {"host_band_gap_eV": 3.67, "stable_charges": [1, 0, -1], "transition_levels": [{"charges": "+1/0", "above_valence_band_eV": 1.56, "below_conduction_band_eV": 2.11}, {"charges": "0/-1", "above_valence_band_eV": 1.8, "below_conduction_band_eV": 1.88}]}, "ground_state": {"method": "r²SCAN", "program": "our DFT code", "energy_above_hull_meV_per_atom": 0, "magnetic_order": "none"}, "notes_on_the_results": {"notes": ["Charges from +1 to −1 were calculated, in a supercell of 96 atoms whose images lie 10.2 Å apart. There, at one mean-value k-point, away from Γ, VASP relaxed 13 defect structures with PBEsol, and then, with r²SCAN, the best at each charge that the defect held. A relaxation stops, often at its first step in the second functional, once it is predicted to gain under 4 meV more in the first or 8 meV in the second, and that gain is counted. One that runs out of steps may have up to 50 meV left. The size correction (after Kumagai and Oba) uses a static permittivity of 16.1 to 19.2 by axis. Of three sites it is on the one that is lowest at a charge of +1, by 0.19 and 1.12 eV in PBEsol. Its other charges were started only there, and on another site its levels may differ. Of the five sites that O has, only three were calculated.", "VASP then ran HSE06 on three of the defect's structures and on the perfect cell, with the atoms held. Those are the states that were stable in r²SCAN or might become so, and the hybrid hasn't tested any other charge. The valence-band top is the perfect cell's highest level, moved by r²SCAN's step from its k-point to the true top, and the gap of 3.7 eV is HSE06's by our DFT code. These values leave out spin–orbit coupling, which narrows the ground state's gap by 0.12 eV.", "As the Fermi level rises through the gap, the defect's charge goes from +1 to 0, then −1. (+1/0) lies 1.56 eV above the valence-band top and 2.11 eV below the conduction-band bottom. (0/−1) lies 1.80 eV above the valence-band top and 1.88 eV below the conduction-band bottom.", "Counting from the valence-band top, the study from r²SCAN's energies, in the same gap, has (+1/0) at 1.61 eV; (0/−1) at 1.90 eV.", "At a charge of +1, it has 1 Pt at 2.36 Å, 1 O at 2.87 Å and 5 Ba at 2.96 to 3.11 Å, where O had 1 Pt at 2.05 Å and 5 Ba at 2.62 to 3.00 Å, and lies 0.3 Å off the site. At a charge of 0, with one unpaired electron and 87% of the atoms' spin on one Pt and one O, it has 1 Pt at 2.72 Å, 3 O at 2.81 to 3.29 Å and 6 Ba at 2.90 to 3.55 Å, where O had 1 Pt at 2.05 Å, 5 Ba at 2.62 to 3.00 Å and 1 O at 2.98 Å, and lies 0.6 Å off the site. At a charge of −1, it has 2 O at 2.79 to 3.09 Å, 5 Ba at 2.85 to 3.18 Å and 1 Pt at 3.04 Å, where O had 1 Pt at 2.05 Å and 5 Ba at 2.62 to 3.00 Å (of which 1 Ba is now 3.51 Å away), and lies 1.0 Å off the site.", "The remaining notes are on the crystal's structure and ground state.", "The ground state's band edges weren't searched for again with spin–orbit coupling, so its gap with that may be too wide."], "on_the_method": {"known_error": "Twenty donors' levels were 0.13 eV from measured ones on average, but the eight deeper than 0.1 eV were 0.3 off and the worst 1.2."}}, "run_times": {"this_property": ["Our DFT code, r²SCAN single point (48 atoms, 18 k-points): 55 s on 4 vCPUs (AMD EPYC).", "Our DFT code, HSE06 single point with band energies (48 atoms, 18 k-points, bands at 1 k-point): 6.2 min on 32 vCPUs (AMD EPYC).", "Our DFT code, r²SCAN single point with band energies (48 atoms, 36 k-points, bands at 4 k-points): 20 s on 16 vCPUs (AMD EPYC).", "Our DFT code, r²SCAN DFPT Γ-point phonons, permittivity and Born charges with their ground state (48 atoms, 3×3×3 k-mesh, further k-points of its own for the field's response): 7.3 min on 16 vCPUs (AMD EPYC).", "pydefect, finite-size charge corrections, 14 runs: 2 to 4 s each on 4 vCPUs, summing to 38 s.", "Its runs, timed or not, include those on the perfect crystal, and the semilocal search for the defect's structures."]}}